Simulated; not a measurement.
{"formula": "BaLa2MgCo", "space_group": "P4/mmm", "property": "electric field gradients and quadrupole couplings", "method": {"name": "r²SCAN", "program": "dft", "known_error": "In our tests on 74 crystals, 83 quadrupole couplings of various elements lay typically 10% from the measured ones, and within 25% four times in five, though small ones can be far off."}, "notes": ["The gradients are for atoms at rest. Vzz is the tensor's principal value of largest size. A coupling is the size of eQVzz/h, for the isotope's tabulated quadrupole moment Q (Stone, IAEA, INDC(NDS)-0833, 2021).", "The remaining notes are on the crystal's structure and ground state.", "r²SCAN puts the magnetic metals Cr, Fe and Co too low in energy beside many of their compounds, so one that has been made can seem unstable, most of all where that element is among its competing phases."], "caution": "Some of these results are doubtful; see the notes after them.", "structure": {"cell": {"a": 5.403, "c": 5.489}, "sites": [["Ba", "1a", 0, 0, 0], ["La", "2e", 0, 0.5, 0.5], ["Mg", "1c", 0.5, 0.5, 0], ["Co", "1d", 0.5, 0.5, 0.5]], "relaxed_in": "r²SCAN", "starting_structure": "a calculated one from the Alexandria database"}, "values": {"sites": {"Ba": {"Vzz_1e21_V_per_m2": 5.01, "asymmetry": 0.0, "isotope": "137Ba", "quadrupole_coupling_size_MHz": 28.6, "highest_NQR_line_MHz": 14.3}, "La": {"Vzz_1e21_V_per_m2": 5.09, "asymmetry": 0.34, "isotope": "139La", "quadrupole_coupling_size_MHz": 25.4, "highest_NQR_line_MHz": 5.37}, "Mg": {"Vzz_1e21_V_per_m2": -2.82, "asymmetry": 0.0, "isotope": "25Mg", "quadrupole_coupling_size_MHz": 13.6, "highest_NQR_line_MHz": 4.07}, "Co": {"Vzz_1e21_V_per_m2": -9.34, "asymmetry": 0.0, "Vzz_axis": "along c (towards a neighbouring Mg)", "isotope": "59Co", "quadrupole_coupling_size_MHz": 94.9, "highest_NQR_line_MHz": 20.3}}}, "ground_state": {"method": "r²SCAN", "program": "dft", "energy_above_hull_meV_per_atom": 122, "magnetic_order": "none"}, "notes_on_the_results": {"notes": ["By Löwdin's projections, Co's d orbitals hold 8.04 electrons, and dxy + dx²−y² − (dxz + dyz)/2 − dz² is −0.06, with z along the axis of Vzz. These counts move charge from anions to cations, so they compare only between sites with like neighbours, and to about 0.03 electron. A positive imbalance makes Vzz more positive, but uneven p orbitals, which aren't counted, often outweigh it.", "At Ba, La and Mg, a coarser mesh of k-points may change the gradient by up to a quarter, or by 0.04 × 10²¹ V/m² where it is small."]}, "run_times": {"this_property": ["r²SCAN single point with electric field gradients, 2 runs (5 atoms): 27 s (1,152 k-points) and 42 s (2,420 k-points) on 4 vCPUs (AMD EPYC).", "r²SCAN single point (5 atoms, 588 k-points): 17 s on 4 vCPUs (AMD EPYC).", "Together these used 5.7 vCPU-minutes."]}}